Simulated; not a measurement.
{"material": "amorphous SiO₂/largely crystalline HfO₂ with an oxide layer of 50% Dy and 50% Ge", "family": "dipole layers between amorphous silica and largely crystalline hafnia", "design": {"dopant": "Ge", "codopant": "Dy", "share": 50}, "added_cations_1e14_per_cm2": {"Dy": 3.63, "Ge": 3.63}, "method": "Learned potentials made this structure. NEP89 quenched the two films, and PET-MAD relaxed them, and then, with every mass set to 25 u, melted the middle of the stack at 5000 K, held it at 3200 K for 4.5 ps, cooled it to 1400 K in 9 ps and then to 100 K, and relaxed it. r²SCAN in our DFT code at 500 eV (PAW, Γ point, dipole correction) then relaxed it for up to 12 steps, towards 0.12 eV/Å. Atoms tagged 0 stayed where the potentials put them, and those tagged 2 moved as one body. The undoped stacks' and crystalline oxides' values were calculated beforehand in our DFT code, with the same PAW files. A threshold shift is the vacuum step of a blank, which is the same stack with a layer of HfO₂, less this stack's. The learned potential is poor for open 4f shells, so it melted Y in place of Dy, and only the DFT relaxation tells the two apart. There Dy is trivalent, with its 4f electrons held in the core, so their levels are left out of the gap.", "check_against_measurements": "This method missed its check: for six elements, differences between mean shifts were 0.32 V off, where 0.25 was allowed and predicting no change gives 0.44. That supports a large change's direction, and not its size. The other quantities are unchecked. Measured with Dy alone, in other stacks: about −0.25 V from a 1 nm cap, of which an unknown share reached the interface (Van Elshocht et al., Journal of Vacuum Science and Technology B 27, 209, 2009). No measured shift was compared for Ge.", "limits": "There is no silicon channel, gate metal or fixed charge, and the layer was put at the interface by hand. The potentials have no explicit long-range electrostatics. PET-MAD's energies favour large dipoles more than r²SCAN's do, so it probably exaggerates differences between layers. The slab's free faces can set its gap. The melt's height is fixed by an assumed volume for each oxide, which the added thickness mostly repeats.", "note": "This is one small glass. Its step scatters from glass to glass by 0.6 to 1.2 V, depending on the layer, so only the mean of many is a prediction. A state's shares are as our DFT code divides it among the atoms, and another division would give other shares.", "caution": "Some of these results are doubtful; see the notes after them.", "zero_of_the_shifts": "The blank only adds HfO₂ to HfO₂, which should shift nothing, yet its vacuum step lies 0.26 ± 0.05 V from that of the stack with no layer, for an unknown cause. So the zero of these shifts is unsure by about that much, and those from the blank were mostly more negative than the measured ones. This layer's mean shift is negative from the blank and positive from the stack with no layer, so the calculation doesn't show which way it moves a threshold.", "threshold_shift_of_all_cells_V": {"mean": -0.188, "standard_error": 0.068, "cells": 127, "mean_from_the_stack_with_no_layer": 0.074}, "r2SCAN": {"vacuum_step_hafnia_less_silica_eV": -0.323, "slab_gap_eV": 3.986, "highest_filled_state_shares": {"O": 0.95, "Si": 0.0, "Hf": 0.05, "Ge": 0.0, "Dy": 0.0}, "lowest_empty_state_shares": {"O": 0.52, "Si": 0.03, "Hf": 0.31, "Ge": 0.12, "Dy": 0.02}, "threshold_shift_V": -0.943, "largest_force_left_eV_per_angstrom": 0.254, "dopants": {"Dy": {"effective_coordination_number": 5.67, "oxygen_bond_angstrom": 2.281, "share_of_its_oxygens_on_Si": 0.55, "share_of_its_oxygens_on_Hf": 0.36}, "Ge": {"effective_coordination_number": 4.66, "oxygen_bond_angstrom": 1.827, "share_of_its_oxygens_on_Si": 0.33, "share_of_its_oxygens_on_Hf": 0.5}}, "Si_O_Si_bridges": 41, "oxygens_on_one_Si": 14, "O_O_bonds": 0}, "structure_from_the_learned_potentials": {"cell_angstrom": [10.5, 10.5, 29.0], "elements": "O O Si O O O O O O Si Si O Si Si Si O O O Si O O O Si O O O Si Si O O Si O O O Si O Si O O Si O O O O O Si O Si O Si Si O O Si Si Si O O O O O Si O O O O Si Si O O O O Hf O O Hf Hf O O Hf O O O Hf O O O O O O O O O Hf O O O Hf Hf O O Hf O Hf O O Hf O Hf O Hf O O O Hf O Hf Hf O O O O O Hf Hf O Hf Hf Hf Hf O O O O O O Hf O O O O Hf O O O O O Ge O Ge O O Dy Dy Ge O O Ge O O Dy O O Dy O O", "tags": "0111101110000010111110111110000101101110001000100110001101101110110101012112212111112221121122221122211112222121211112222211211211111122112222221111111111111111111111", "positions_angstrom": [[4.499, 5.243, 8.058], [2.055, 2.636, 9.633], [3.229, 5.167, 12.09], [6.028, 8.225, 12.318], [1.416, 0.256, 10.722], [5.368, 9.921, 7.888], [4.042, 6.469, 12.612], [8.806, 0.454, 9.789], [9.216, 8.27, 9.38], [0.792, 3.009, 8.709], [7.914, 2.068, 6.434], [8.447, 5.785, 8.568], [2.76, 0.124, 5.694], [0.438, 2.083, 5.924], [8.992, 6.684, 9.785], [2.792, 8.955, 5.281], [10.22, 6.979, 12.833], [7.849, 6.706, 10.945], [9.994, 6.804, 14.431], [10.379, 6.125, 10.368], [8.809, 9.355, 11.821], [0.823, 3.657, 5.539], [2.31, 9.439, 10.972], [6.004, 1.289, 9.893], [6.866, 9.06, 10.136], [7.838, 2.826, 10.767], [2.158, 1.77, 11.03], [3.788, 9.513, 8.082], [1.086, 4.467, 7.99], [6.609, 2.054, 5.429], [2.963, 7.455, 6.112], [5.449, 6.74, 10.027], [4.731, 3.863, 5.804], [5.72, 4.03, 10.09], [4.802, 5.294, 9.639], [4.02, 1.155, 5.276], [0.734, 6.692, 11.629], [8.128, 10.477, 14.096], [3.177, 9.611, 12.362], [8.201, 5.135, 7.111], [9.337, 1.757, 5.681], [6.716, 5.608, 6.542], [1.414, 2.488, 12.239], [8.079, 3.522, 7.139], [2.84, 0.066, 7.313], [6.01, 0.874, 8.304], [3.463, 5.084, 10.497], [5.057, 2.26, 5.962], [9.622, 5.495, 6.341], [9.108, 1.847, 10.61], [6.253, 2.708, 10.799], [3.342, 8.028, 7.589], [1.396, 0.926, 5.234], [5.08, 5.308, 6.529], [9.271, 10.461, 12.945], [6.495, 7.595, 10.925], [7.493, 1.018, 7.625], [3.715, 1.441, 11.234], [1.655, 5.495, 12.227], [1.676, 6.366, 6.128], [1.535, 8.017, 11.079], [4.135, 6.879, 14.167], [10.032, 2.802, 9.7], [4.261, 6.503, 5.731], [3.509, 9.444, 9.755], [0.745, 7.708, 15.152], [0.707, 5.04, 6.478], [8.494, 9.443, 10.24], [0.707, 1.94, 7.506], [8.535, 7.326, 14.766], [5.08, 1.998, 7.575], [5.857, 2.313, 12.341], [9.174, 4.69, 22.227], [3.847, 10.242, 18.074], [9.781, 9.58, 16.228], [3.922, 2.103, 23.332], [7.422, 2.104, 23.334], [3.57, 5.506, 18.08], [5.671, 6.052, 23.708], [4.935, 6.863, 16.907], [8.175, 3.243, 16.553], [5.343, 5.025, 20.16], [7.368, 3.831, 18.887], [2.648, 3.694, 18.225], [0.418, 8.826, 21.951], [9.175, 3.248, 23.756], [3.922, 8.826, 21.948], [0.797, 9.997, 18.137], [5.485, 3.217, 15.153], [3.926, 6.104, 21.749], [8.348, 7.248, 18.738], [0.603, 7.394, 18.09], [7.416, 8.824, 21.95], [9.167, 9.938, 22.234], [7.42, 6.106, 21.749], [9.168, 0.804, 23.707], [2.997, 7.661, 16.977], [7.068, 5.82, 19.334], [5.67, 9.942, 22.237], [7.426, 3.576, 21.941], [2.171, 3.245, 23.75], [0.632, 6.056, 19.638], [5.256, 7.296, 19.05], [0.451, 0.771, 19.645], [2.508, 7.341, 19.846], [0.422, 6.106, 21.748], [5.675, 4.692, 22.226], [5.671, 0.807, 23.713], [0.419, 7.349, 23.337], [9.337, 5.011, 19.969], [3.92, 7.35, 23.337], [7.982, 10.074, 17.825], [9.166, 8.494, 23.762], [10.448, 1.71, 15.244], [6.18, 3.281, 17.069], [9.532, 9.822, 20.038], [6.028, 10.076, 18.006], [0.42, 2.102, 23.331], [2.17, 6.05, 23.704], [3.924, 3.574, 21.939], [2.17, 0.803, 23.704], [0.418, 0.855, 21.748], [0.589, 4.784, 18.021], [9.236, 3.725, 18.189], [7.417, 7.35, 23.338], [6.234, 5.417, 17.419], [1.619, 6.048, 16.356], [2.17, 9.937, 22.232], [9.441, 8.845, 18.236], [2.382, 8.839, 18.438], [5.585, 10.472, 19.964], [4.427, 2.694, 18.398], [2.227, 4.823, 20.093], [9.761, 1.936, 18.557], [3.928, 0.855, 21.75], [2.17, 8.493, 23.76], [3.857, 1.042, 19.638], [3.317, 1.583, 14.182], [7.418, 0.856, 21.751], [0.422, 3.575, 21.937], [5.667, 8.497, 23.766], [2.174, 4.689, 22.226], [9.171, 6.052, 23.706], [5.673, 3.25, 23.752], [5.935, 8.587, 16.646], [4.051, 8.452, 14.479], [2.287, 10.174, 20.165], [3.543, 10.176, 14.139], [2.236, 10.119, 15.367], [0.619, 9.532, 15.134], [3.672, 3.936, 13.034], [2.197, 3.917, 16.321], [5.183, 10.407, 11.624], [1.333, 2.946, 14.349], [4.687, 2.631, 13.724], [9.427, 1.367, 12.128], [5.558, 6.569, 14.913], [3.963, 6.209, 19.822], [0.104, 5.4, 15.072], [3.075, 6.008, 15.016], [6.729, 8.553, 14.454], [5.276, 0.034, 13.829], [6.29, 1.259, 17.019], [8.633, 1.039, 16.081], [0.201, 9.914, 13.482], [2.027, 2.102, 19.336]]}, "structure_after_r2SCAN": {"cell_angstrom": [10.5, 10.5, 29.0], "elements": "O O Si O O O O O O Si Si O Si Si Si O O O Si O O O Si O O O Si Si O O Si O O O Si O Si O O Si O O O O O Si O Si O Si Si O O Si Si Si O O O O O Si O O O O Si Si O O O O Hf O O Hf Hf O O Hf O O O Hf O O O O O O O O O Hf O O O Hf Hf O O Hf O Hf O O Hf O Hf O Hf O O O Hf O Hf Hf O O O O O Hf Hf O Hf Hf Hf Hf O O O O O O Hf O O O O Hf O O O O O Ge O Ge O O Dy Dy Ge O O Ge O O Dy O O Dy O O", "tags": "0111101110000010111110111110000101101110001000100110001101101110110101012112212111112221121122221122211112222121211112222211211211111122112222221111111111111111111111", "positions_angstrom": [[4.499, 5.243, 8.058], [2.082, 2.62, 9.576], [3.234, 5.141, 12.039], [6.026, 8.26, 12.216], [1.446, 0.25, 10.662], [5.368, 9.921, 7.888], [4.118, 6.424, 12.482], [8.851, 0.461, 9.752], [9.266, 8.276, 9.374], [0.792, 3.009, 8.709], [7.914, 2.068, 6.434], [8.447, 5.785, 8.568], [2.76, 0.124, 5.694], [0.438, 2.083, 5.924], [9.016, 6.69, 9.769], [2.792, 8.955, 5.281], [10.273, 7.078, 12.745], [7.86, 6.725, 10.913], [10.122, 6.963, 14.364], [10.402, 6.11, 10.329], [8.718, 9.401, 11.792], [0.823, 3.657, 5.539], [2.336, 9.437, 10.94], [6.031, 1.299, 9.878], [6.891, 9.052, 10.026], [7.864, 2.824, 10.734], [2.192, 1.755, 10.962], [3.788, 9.513, 8.082], [1.086, 4.467, 7.99], [6.609, 2.054, 5.429], [2.963, 7.455, 6.112], [5.452, 6.742, 9.974], [4.731, 3.863, 5.804], [5.777, 4.055, 10.05], [4.814, 5.288, 9.625], [4.02, 1.155, 5.276], [0.772, 6.714, 11.567], [8.219, 10.563, 14.072], [3.204, 9.614, 12.317], [8.201, 5.135, 7.111], [9.337, 1.757, 5.681], [6.716, 5.608, 6.542], [1.433, 2.482, 12.154], [8.079, 3.522, 7.139], [2.84, 0.066, 7.313], [6.01, 0.874, 8.304], [3.469, 5.022, 10.45], [5.057, 2.26, 5.962], [9.622, 5.495, 6.341], [9.134, 1.853, 10.585], [6.284, 2.728, 10.764], [3.342, 8.028, 7.589], [1.396, 0.926, 5.234], [5.08, 5.308, 6.529], [9.318, 10.469, 12.888], [6.505, 7.61, 10.844], [7.493, 1.018, 7.625], [3.743, 1.446, 11.181], [1.683, 5.526, 12.189], [1.676, 6.366, 6.128], [1.589, 8.006, 10.979], [4.337, 6.88, 14.002], [10.045, 2.83, 9.695], [4.261, 6.503, 5.731], [3.546, 9.454, 9.74], [0.864, 7.858, 15.063], [0.707, 5.04, 6.478], [8.502, 9.454, 10.192], [0.707, 1.94, 7.506], [8.64, 7.413, 14.687], [5.08, 1.998, 7.575], [5.878, 2.35, 12.289], [9.351, 4.792, 21.989], [3.992, 10.36, 17.845], [9.779, 9.547, 16.112], [4.099, 2.205, 23.094], [7.599, 2.206, 23.096], [3.701, 5.571, 17.823], [5.848, 6.154, 23.469], [5.051, 6.894, 16.665], [8.371, 3.28, 16.302], [5.494, 5.092, 19.915], [7.56, 3.887, 18.639], [2.808, 3.76, 17.959], [0.595, 8.928, 21.713], [9.352, 3.35, 23.518], [4.099, 8.928, 21.71], [0.934, 10.131, 17.873], [5.54, 3.29, 15.022], [4.103, 6.206, 21.51], [8.416, 7.332, 18.476], [0.728, 7.516, 17.945], [7.593, 8.927, 21.711], [9.344, 10.04, 21.996], [7.597, 6.208, 21.51], [9.344, 0.906, 23.468], [3.145, 7.76, 16.806], [7.214, 5.873, 19.1], [5.847, 10.044, 21.999], [7.603, 3.678, 21.702], [2.348, 3.347, 23.512], [0.82, 6.143, 19.426], [5.386, 7.358, 18.8], [0.618, 0.875, 19.398], [2.666, 7.432, 19.608], [0.599, 6.208, 21.509], [5.852, 4.794, 21.987], [5.848, 0.909, 23.475], [0.596, 7.451, 23.099], [9.504, 5.114, 19.715], [4.097, 7.452, 23.099], [8.086, 10.196, 17.785], [9.343, 8.596, 23.523], [10.771, 1.279, 15.167], [6.335, 3.338, 16.884], [9.729, 9.92, 19.832], [6.135, 10.113, 17.8], [0.597, 2.205, 23.092], [2.347, 6.152, 23.465], [4.101, 3.676, 21.7], [2.347, 0.905, 23.466], [0.595, 0.957, 21.509], [0.79, 4.896, 17.796], [9.418, 3.843, 17.922], [7.594, 7.452, 23.1], [6.357, 5.449, 17.191], [1.748, 6.208, 16.168], [2.347, 10.039, 21.994], [9.55, 8.907, 18.062], [2.512, 8.958, 18.208], [5.716, 10.534, 19.744], [4.604, 2.782, 18.157], [2.44, 4.924, 19.859], [9.935, 2.047, 18.273], [4.105, 0.957, 21.511], [2.347, 8.595, 23.521], [4.016, 1.141, 19.418], [3.366, 1.576, 14.113], [7.594, 0.958, 21.512], [0.599, 3.677, 21.698], [5.844, 8.599, 23.528], [2.351, 4.791, 21.987], [9.348, 6.154, 23.467], [5.85, 3.352, 23.514], [6.088, 8.63, 16.446], [4.226, 8.441, 14.35], [2.44, 10.281, 19.922], [3.637, 10.141, 14.076], [2.393, 10.054, 15.317], [0.66, 9.888, 15.07], [3.628, 3.912, 13.002], [2.289, 3.894, 16.079], [5.208, 10.404, 11.556], [1.463, 2.844, 14.254], [4.72, 2.635, 13.652], [9.475, 1.386, 12.092], [5.784, 6.591, 14.684], [4.096, 6.272, 19.58], [0.21, 5.531, 14.968], [3.349, 6.042, 14.979], [6.879, 8.601, 14.322], [5.336, 0.093, 13.73], [6.459, 1.3, 16.788], [8.702, 1.04, 16.086], [0.24, 9.852, 13.343], [2.193, 2.209, 19.11]]}, "notes_on_the_results": {"known_limit": "Where our DFT code holds a lanthanide's 4f shell in the core, it uses pslibrary's PAW files with an added f projector. That projector was set by agreement with VASP, so a repeat in VASP isn't wholly independent. "}, "run_times": ["melt and quench of 2 cells with the learned potential PET-MAD, 64 runs (166 atoms): 1,964 to 5,375 s each on 4 vCPUs (AMD EPYC, Intel Xeon).", "r²SCAN relaxation in our DFT code, 128 runs (166 atoms): 105 to 1,311 s each on 16 vCPUs (AMD EPYC, Intel Xeon).", "HSE06 single point in our DFT code, 4 runs (166 atoms): 472 to 553 s each on 16 vCPUs (AMD EPYC)."]}